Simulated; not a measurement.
{"formula": "Sc2W3O12", "space_group": "Pbcn", "property": "band gap", "method": {"name": "HSE06, without phonons or spin–orbit coupling, but for the values that name the coupling", "program": "dft"}, "notes": ["The change that spin–orbit coupling makes to the gap is from HSE06 made self-consistent with it.", "Coordinates of k are in the reciprocal axes of the conventional cell."], "structure": {"cell": {"a": 13.364, "b": 9.622, "c": 9.718}, "sites": [["Sc", "8d", 0.1189, 0.2493, 0.0342], ["W", "4c", 0, 0.9756, 0.25], ["W", "8d", 0.1444, 0.3959, 0.3808], ["O", "8d", 0.0275, 0.3215, 0.4246], ["O", "8d", 0.0603, 0.13, 0.8743], ["O", "8d", 0.0905, 0.0828, 0.1691], ["O", "8d", 0.1397, 0.4219, 0.9081], ["O", "8d", 0.1692, 0.3634, 0.2044], ["O", "8d", 0.2393, 0.3213, 0.4852]], "relaxed_in": "r²SCAN", "starting_structure": "a calculated one from the Open Quantum Materials Database"}, "values": {"band_gap_eV": 5.77, "gap_type": "indirect", "valence_top_at": "Γ", "conduction_bottom_at": "zone-boundary point k = (0, 0.5, 0)", "least_direct_gap_eV": 5.86, "least_direct_gap_at": "zone-boundary point k = (0, 0.5, 0)", "band_gap_with_spin_orbit_eV": 5.76, "least_direct_gap_with_spin_orbit_eV": 5.85}, "ground_state": {"method": "r²SCAN", "program": "dft", "energy_above_hull_meV_per_atom": 0, "band_gap_eV": 4.61, "band_gap_with_spin_orbit_eV": 4.6, "magnetic_order": "none"}, "notes_on_the_results": {"on_the_method": {"known_error": "In our tests on 35 oxides of early transition metals to which it gave over 4 eV, HSE06's gap was always wider than the measured one, mostly an edge of absorption, by 1.0 eV on average."}}, "run_times": {"this_property": ["HSE06 single point with band energies (68 atoms, 4 k-points, bands at 8 k-points): 80 s on 32 vCPUs (AMD EPYC).", "HSE06 single point (68 atoms, 4 k-points): 33 s on 32 vCPUs (AMD EPYC).", "HSE06+SOC single point (68 atoms, 4 k-points): 3.3 min on 32 vCPUs (AMD EPYC).", "Together these used 2.7 vCPU-hours."]}}